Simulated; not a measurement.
{"formula": "Al2O3", "crystal": "Al2O3", "space_group": "R-3c", "property": "how much a point defect lowers the lattice thermal conductivity", "of": {"defect": "N between the atoms", "charge": -3, "unpaired_electrons": 0, "masses_amu": {"N": 14.0}, "1e20_per_cm3_as_percent_of_the_atoms": 0.085}, "series": ["Defects between the atoms in Al2O3, at a charge of −3, as scatterers of heat", "N between the atoms in Al2O3, at each charge, as a scatterer of heat", "N between the atoms in different crystals, at a charge of −3, as a scatterer of heat"], "method": {"programs": "VASP 6.6.1 for the forces, phono3py 4.13 for three-phonon scattering and the Boltzmann equation, FourPhonon 1.3 for four-phonon scattering, and our own scripts for the sum over the three lowest branches, isotope scattering (by Tamura's formula), relaxations, force constants and T-matrix", "steps": ["The defect's spin and starting structure were taken from a separate search of ours in VASP, among several structures. By that search's energies in r²SCAN, set against HSE06's band edges, this is its stable charge for Fermi levels from 5.13 to 8.11 eV above the valence-band top, in a gap of 8.11 eV.", "It was relaxed in r²SCAN in supercells of 80 and 160 sites, and from r²SCAN's structure in HSE06 and in PBEsol in 80, each at that method's own lattice constants, in a uniform background charge. Its distances and stretching constants are given for the large supercell in r²SCAN, and for the small one in the other two.", "In each of those, force constants were calculated for the guest and its first neighbours, and for any far-moved or spin-bearing atoms and their neighbours, by moves of ±0.02 Å, with symmetry used for equivalent atoms. In r²SCAN's large supercell it was also done for 5 atoms at the ends of the bonds beyond those that the strain weakens most, and every method takes their part from there. HSE06 and PBEsol take the change from the small supercell to the large one from r²SCAN. Further out, to about 8 Å, the change in the force constants comes from the defect's strain and the pure crystal's third-order constants.", "Each phonon's rate of scattering is the T-matrix's, which holds to all orders for one defect in an endless crystal (after Mingo and others, 2010). It's averaged over the defect's orientations, multiplied by the concentration, and added to the phonon's other rates. A rate that is given for a frequency is a weighted mean over the phonons within about 12% of it, each scaled to it as the fourth power (or within about 20% and as the square, for the pure crystal's). So near a sharp resonance it can be far from the rate at that very frequency. Mass and bonds interfere, so their separate parts don't add up to the whole. A resonance here is a frequency at which one scattering channel's phase shift rises through an odd multiple of π/2, where that channel scatters as strongly as it can. It may be sharp or very broad, and is counted only if the shift goes on by at least 0.1π before it falls back. The shifts are found with the crystal's spectrum smoothed over about 0.2% of its highest frequency, so a resonance that needs a sharper feature of that spectrum, such as a flat band's edge, isn't counted. In 200 tests on coarser grids of frequencies and wavevectors, 96% gave the same result within 3%. In the others the lowest resonance moved by up to 60%, or was found on only one grid.", "The pure crystal was relaxed in each method, at 0 K and with no thermal expansion. HSE06's was relaxed in r²SCAN with the hybrid's change in the forces and stress added, as found in a supercell of 80 atoms.", "Its harmonic force constants come from moving each atom by ±0.02 Å, in r²SCAN in a supercell of 160 atoms. HSE06's and PBEsol's are those, plus the method's own difference from r²SCAN in 80 atoms. Each supercell has one k-point, away from Γ, and a cutoff of 420 eV. The dipoles' long-range part has VASP's Born charges in PBEsol, and the electronic permittivity in r²SCAN from our DFT code. It's multiplied by 1.01 in HSE06 and 0.92 in PBEsol, as fitted to their distant force constants.", "Its third- and fourth-order constants were fitted to the forces in small, randomly shaken supercells, in r²SCAN and in PBEsol. HSE06 has no fit of its own. It takes r²SCAN's, with the third order multiplied by 0.99, the ratio of the two methods' cubic forces in one shaken supercell.", "The conductivity is the lattice's alone, with three-phonon, four-phonon and natural isotope scattering, and is a mean over directions unless one is named. Relaxation times were summed over a mesh of 2,535 wavevectors, except in the three lowest branches, which our own script summed over 6,000 distinct ones that crowd towards Γ. There the three- and four-phonon rates are interpolated, with the three-phonon ones near Γ calculated on meshes two and four times as fine. For longer waves than were calculated, both are taken to fall as the square of the frequency. What the full solution of the Boltzmann equation adds to the relaxation times' result was taken from a mesh of 441 wavevectors, and the tunnelling between branches was added."], "known_error": "This method missed our pass mark against measurements at 300 K. For 11 impurities that give few free carriers, r²SCAN's added thermal resistivity is typically off by a factor of 1.6, either way, where the mark was 1.5. The worst three are off by 2.5 to 3, and the conductivity itself typically by 22%. Of 21 pairs of their samples that differ clearly, 15 are in the right order. A twelfth impurity gave no result. No oxide or interstitial is in that check. It's much worse for dopants that give free carriers. For five in Si, 3C-SiC and GaN, the measured added resistivity is typically four times r²SCAN's, and can be far more, probably because the carriers' own scattering is left out. So these values aren't those of a crystal with that many free carriers. The change in the force constants is cut off beyond the nearest atoms, in every method alike. Against r²SCAN's own forces for a frozen sound wave, on ten dopants, that put the bonds' part of the scattering off by about 10% in the middle of the acoustic band, and by a typical factor of 1.5 (2.7 at worst) at the lowest frequencies tested, either way. Against published calculations of 12 defects, r²SCAN's added resistivity is within 40% for nine. For three shallow dopants it's about two to four times smaller than theirs, which we haven't explained."}, "results": {"r²SCAN": {"mean_conductivity_at_300_K_without_free_carriers_W_per_m_K": {"pure": 38.8, "1e17 per cm³": 38.8, "1e18 per cm³": 38.6, "1e19 per cm³": 36.4, "1e20 per cm³": 26.0, "1e21 per cm³": 12.8}, "defects_per_cm3_that_lower_it_by": {"a tenth": 1.7e+19, "half": 2.8e+20}, "with_1e20_defects_per_cm3": {"fall_at_300_K_percent": 33, "added_thermal_resistivity_at_300_K_m_K_per_kW": 13, "conductivity_at_300_K_with_part_of_the_scattering_W_per_m_K": {"the change of the bonds alone, as if the guest had no mass": 26.2}, "other_conductivities_W_per_m_K": {"across c, at 300 K": {"pure": 38.9, "with_defects": 26.6}, "along c, at 300 K": {"pure": 38.7, "with_defects": 24.9}, "at 200 K": {"pure": 76.0, "with_defects": 41.9}, "at 400 K": {"pure": 26.5, "with_defects": 19.8}, "at 600 K": {"pure": 16.7, "with_defects": 13.9}, "with boundaries that limit free paths to 20 nm, at 300 K": {"pure": 13.3, "with_defects": 9.64}, "with boundaries that limit free paths to 100 nm, at 300 K": {"pure": 22.5, "with_defects": 14.4}, "with boundaries that limit free paths to 1000 nm, at 300 K": {"pure": 32.2, "with_defects": 20.3}}, "below_which_half_of_the_heat_is_carried_by_relaxation_times_at_300_K": {"frequency_THz": {"pure": 5.1}, "free_path_nm": {"pure": 53}}, "mean_scattering_rates_of_phonons_at_300_K_per_ns": {"2 THz": {"by_the_defects": 2.0, "by_their_bonds_alone": 1.9, "in_the_pure_crystal": 33}, "3 THz": {"by_the_defects": 13, "by_their_bonds_alone": 12, "in_the_pure_crystal": 75}, "4 THz": {"by_the_defects": 86, "by_their_bonds_alone": 79, "in_the_pure_crystal": 130}, "6 THz": {"by_the_defects": 340, "by_their_bonds_alone": 330, "in_the_pure_crystal": 260}, "8 THz": {"by_the_defects": 240, "by_their_bonds_alone": 240, "in_the_pure_crystal": 360}, "12 THz": {"by_the_defects": 280, "by_their_bonds_alone": 280, "in_the_pure_crystal": 350}}}, "lowest_resonance": {"frequency_THz": 4.9}, "the_guest's_neighbours": [{"to": "2 Al", "distance_Å": 1.85, "stretching_constant_eV_per_Å2": 11.1}, {"to": "1 Al", "distance_Å": 1.88, "stretching_constant_eV_per_Å2": 8.9}, {"to": "1 Al", "distance_Å": 1.92, "stretching_constant_eV_per_Å2": 6.2}], "principal_stiffnesses_against_moving_that_atom_alone_eV_per_Å2": {"N": [16.3, 27.3, 35.6]}}, "HSE06": {"mean_conductivity_at_300_K_without_free_carriers_W_per_m_K": {"pure": 36.7, "1e17 per cm³": 36.6, "1e18 per cm³": 36.4, "1e19 per cm³": 34.4, "1e20 per cm³": 24.7, "1e21 per cm³": 12.1}, "defects_per_cm3_that_lower_it_by": {"a tenth": 1.7e+19, "half": 2.8e+20}, "with_1e20_defects_per_cm3": {"fall_at_300_K_percent": 33, "added_thermal_resistivity_at_300_K_m_K_per_kW": 13, "conductivity_at_300_K_with_part_of_the_scattering_W_per_m_K": {"the change of the bonds alone, as if the guest had no mass": 24.8}, "other_conductivities_W_per_m_K": {"across c, at 300 K": {"pure": 36.7, "with_defects": 25.2}, "along c, at 300 K": {"pure": 36.6, "with_defects": 23.6}, "at 200 K": {"pure": 71.3, "with_defects": 39.3}, "at 400 K": {"pure": 25.2, "with_defects": 18.8}, "at 600 K": {"pure": 15.9, "with_defects": 13.2}, "with boundaries that limit free paths to 20 nm, at 300 K": {"pure": 12.9, "with_defects": 9.39}, "with boundaries that limit free paths to 100 nm, at 300 K": {"pure": 21.5, "with_defects": 13.9}, "with boundaries that limit free paths to 1000 nm, at 300 K": {"pure": 30.5, "with_defects": 19.3}}, "below_which_half_of_the_heat_is_carried_by_relaxation_times_at_300_K": {"frequency_THz": {"pure": 5.1}, "free_path_nm": {"pure": 51}}, "mean_scattering_rates_of_phonons_at_300_K_per_ns": {"2 THz": {"by_the_defects": 2.3, "by_their_bonds_alone": 2.2, "in_the_pure_crystal": 35}, "3 THz": {"by_the_defects": 16, "by_their_bonds_alone": 15, "in_the_pure_crystal": 80}, "4 THz": {"by_the_defects": 110, "by_their_bonds_alone": 100, "in_the_pure_crystal": 140}, "6 THz": {"by_the_defects": 340, "by_their_bonds_alone": 330, "in_the_pure_crystal": 280}, "8 THz": {"by_the_defects": 230, "by_their_bonds_alone": 230, "in_the_pure_crystal": 380}, "12 THz": {"by_the_defects": 280, "by_their_bonds_alone": 280, "in_the_pure_crystal": 380}}}, "lowest_resonance": {"frequency_THz": 4.8}, "the_guest's_neighbours": [{"to": "2 Al", "distance_Å": 1.84, "stretching_constant_eV_per_Å2": 11.0}, {"to": "1 Al", "distance_Å": 1.88, "stretching_constant_eV_per_Å2": 9.0}, {"to": "1 Al"}], "principal_stiffnesses_against_moving_that_atom_alone_eV_per_Å2": {"N": [16.4, 27.4, 35.5]}}, "PBEsol": {"mean_conductivity_at_300_K_without_free_carriers_W_per_m_K": {"pure": 35.9, "1e17 per cm³": 35.9, "1e18 per cm³": 35.7, "1e19 per cm³": 33.9, "1e20 per cm³": 24.9, "1e21 per cm³": 12.7}, "defects_per_cm3_that_lower_it_by": {"a tenth": 2e+19, "half": 3.3e+20}, "with_1e20_defects_per_cm3": {"fall_at_300_K_percent": 31, "added_thermal_resistivity_at_300_K_m_K_per_kW": 12, "conductivity_at_300_K_with_part_of_the_scattering_W_per_m_K": {"the change of the bonds alone, as if the guest had no mass": 25.1}, "other_conductivities_W_per_m_K": {"across c, at 300 K": {"pure": 36.1, "with_defects": 25.5}, "along c, at 300 K": {"pure": 35.5, "with_defects": 23.7}, "at 200 K": {"pure": 69.5, "with_defects": 40.3}, "at 400 K": {"pure": 24.7, "with_defects": 18.9}, "at 600 K": {"pure": 15.6, "with_defects": 13.1}, "with boundaries that limit free paths to 20 nm, at 300 K": {"pure": 12.7, "with_defects": 9.36}, "with boundaries that limit free paths to 100 nm, at 300 K": {"pure": 21.2, "with_defects": 14.0}, "with boundaries that limit free paths to 1000 nm, at 300 K": {"pure": 29.9, "with_defects": 19.7}}, "below_which_half_of_the_heat_is_carried_by_relaxation_times_at_300_K": {"frequency_THz": {"pure": 5.0}, "free_path_nm": {"pure": 49}}, "mean_scattering_rates_of_phonons_at_300_K_per_ns": {"2 THz": {"by_the_defects": 1.7, "by_their_bonds_alone": 1.6, "in_the_pure_crystal": 36}, "3 THz": {"by_the_defects": 12, "by_their_bonds_alone": 11, "in_the_pure_crystal": 81}, "4 THz": {"by_the_defects": 80, "by_their_bonds_alone": 74, "in_the_pure_crystal": 140}, "6 THz": {"by_the_defects": 300, "by_their_bonds_alone": 300, "in_the_pure_crystal": 280}, "8 THz": {"by_the_defects": 230, "by_their_bonds_alone": 230, "in_the_pure_crystal": 360}, "12 THz": {"by_the_defects": 280, "by_their_bonds_alone": 270, "in_the_pure_crystal": 380}}}, "lowest_resonance": {"frequency_THz": 4.9}, "the_guest's_neighbours": [{"to": "2 Al", "distance_Å": 1.85, "stretching_constant_eV_per_Å2": 10.8}, {"to": "1 Al", "distance_Å": 1.88, "stretching_constant_eV_per_Å2": 8.7}, {"to": "1 Al"}], "principal_stiffnesses_against_moving_that_atom_alone_eV_per_Å2": {"N": [14.9, 25.7, 33.5]}}}, "structure": {"host": {"cell_in_Å": {"r²SCAN": {"a": 4.754, "c": 12.98}, "HSE06": {"a": 4.751, "c": 12.973}, "PBEsol": {"a": 4.773, "c": 13.008}}, "sites_in_r²SCAN": [["Al", "12c", 0.0, 0.0, 0.1482], ["O", "18e", 0.3063, 0.0, 0.25]], "starting_structure": "a measured one from the Crystallography Open Database"}, "the_guest's_place_in_r²SCAN_as_fractions_of_the_cell": [0.721, 0.707, 0.251], "nearby_atoms_in_r²SCAN_in_Å_from_the_guest_with_x_along_a_and_y_in_the_plane_of_a_and_b": [["N", 0.0, 0.0, 0.0], ["Al", 0.59, -1.53, -0.86], ["Al", -1.67, -0.16, 0.78], ["Al", 0.63, 1.09, -1.4], ["Al", 0.6, 1.24, 1.34], ["O", -0.07, 2.54, 0.01], ["O", 1.16, -0.4, -2.39], ["O", -1.04, 1.13, 2.2], ["O", 1.6, -0.18, 2.19], ["O", 2.46, 0.68, -0.99], ["O", -1.03, 1.33, -2.21], ["O", -1.01, -1.42, 2.17], ["O", 2.28, -1.71, -0.01], ["O", -0.9, -1.6, -2.21], ["O", -2.67, 1.22, -0.01], ["O", -0.3, -2.94, -0.01], ["Al", 2.9, -0.06, 0.64], ["O", -2.48, -1.66, -0.01], ["O", 2.37, 1.73, 0.9]]}, "notes": {"on all the methods": ["These values are for this defect alone, spread at random, with no clusters or precipitates. The higher concentrations may be far more than the crystal can dissolve.", "A charged defect comes with free carriers or with other defects that balance its charge, and their own scattering is left out, as is any heat that carriers conduct. For a shallow dopant, the free carriers can scatter more than the dopant does.", "The charge's pull on the ions is included only within the supercell. In 16 tests in r²SCAN, carrying it on to 11 Å by Coulomb's law typically raised the added resistivity by about 10% (from −4 to +21%), so it's probably a little low here, unless other charges screen that pull. The rates at the lowest frequencies typically rose by half, and at most nearly threefold, while some others fell. In 56 more tests it moved the lowest resonance by over 10% in about a tenth, and at most by a factor of two.", "Spin–orbit coupling is left out.", "In r²SCAN, the added resistivity at 1e20 per cm³ changes by 0.3% without the finest mesh of wavevectors, by relaxation times.", "One of the pure crystal's shear moduli can be found from its long waves in two ways, which elasticity requires to agree. As speeds of sound, they differ by 7% in r²SCAN, probably from errors in the supercell's most distant force constants. ", "The pure crystal's own force constants and scattering rates were calculated once beforehand, in 304 core-hours, which the runs below leave out.", "VASP prints its BRMIX warning once in a charged cell's first, rough run, since that starts from neutral atoms' density. That one is harmless."]}, "run_times": ["r²SCAN relaxation in VASP, 4 runs (81 to 161 atoms): 135 to 1,739 s each on 16 vCPUs (AMD EPYC, Intel Xeon).", "r²SCAN force constants in VASP, 19 runs (81 to 161 atoms): 865 to 2,752 s each on 16 vCPUs (AMD EPYC, Intel Xeon).", "the change in the force constants, and the supercell's stability, 10 runs: 2 to 3 s each on 4 vCPUs (AMD EPYC, Intel Xeon).", "the T-matrix, and the Boltzmann equation in phono3py, 3 runs: 323 to 516 s each on 16 vCPUs (AMD EPYC, Intel Xeon).", "the scattering's phase shifts, for any resonances, 3 runs: 89 to 137 s each on 16 vCPUs (AMD EPYC, Intel Xeon).", "HSE06 relaxation in VASP (81 atoms): 446 s on 16 vCPUs (Intel Xeon).", "HSE06 force constants in VASP, 5 runs (81 atoms): 2,215 to 3,833 s each on 16 vCPUs (AMD EPYC, Intel Xeon).", "PBEsol relaxation in VASP (81 atoms): 120 s on 16 vCPUs (Intel Xeon).", "PBEsol force constants in VASP (81 atoms): 1,867 s on 16 vCPUs (AMD EPYC)."]}